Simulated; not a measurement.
{"formula": "BaZn13", "space_group": "Fm-3c", "property": "plasma frequency and Fermi velocity", "method": {"name": "r²SCAN", "program": "The DFT code and BoltzTraP2 26.3.1", "known_error": "In our tests on 28 metals, its plasma frequencies missed the measured ones by 13% in the median and were mostly too high, most of all in the magnets Fe and FeSn, at 1.7 and 2.6 times the measured."}, "notes": ["BoltzTraP2 interpolated the bands from 120 irreducible k-points. The sums over the Fermi surface are at 300 K, without spin–orbit coupling. The plasma frequency is Drude's, unscreened. All electrons are taken to have one mean free path λ, which isn't calculated. Correlations that make electrons heavier are left out."], "structure": {"cell": {"a": 12.192}, "sites": [["Ba", "8a", 0.25, 0.25, 0.25], ["Zn", "8b", 0, 0, 0], ["Zn", "96i", 0, 0.1194, 0.1786]], "relaxed_in": "r²SCAN", "starting_structure": "a calculated one from the Materials Project"}, "values": {"plasma_frequency_eV": 3.55, "rms_fermi_velocity_1e5_m_per_s": 6.82, "resistivity_times_mean_free_path_1e-16_ohm_m2": 29.3}, "ground_state": {"method": "r²SCAN", "program": "dft", "energy_above_hull_meV_per_atom": 0, "magnetic_order": "none"}, "notes_on_the_results": {"notes": ["On their own k-mesh, these sums have 0.17 states per eV and atom at the Fermi level."]}, "run_times": {"this_property": ["r²SCAN single point with band energies, 7 runs (28 atoms, 5×5×5 k-mesh): from 13 s (bands at 16 k-points) to 86 s (bands at 320 k-points) on 16 vCPUs (AMD EPYC), summing to 5.2 min.", "BoltzTraP2, band interpolation and Boltzmann transport, 4 runs (28 atoms, 9 bands): from 7 s (29 irreducible k-points) to 9 s (120 irreducible k-points) on 4 vCPUs (Intel Xeon), summing to 31 s.", "Together these used 85 vCPU-minutes."]}}